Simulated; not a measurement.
{"formula": "HgCd2O3", "space_group": "R-3m", "property": "point defect", "of": {"defect": "Cd on Hg's site"}, "method": {"name": "r²SCAN supercell at one k-point, searched from several starting structures in PBEsol, corrected for its size, and set against HSE06's band edges", "program": "VASP 6.6.1, with our DFT code for the band edges and the permittivity, and pydefect 0.10.1 for the correction", "known_error": "This sort of defect wasn't checked systematically, but donors' levels deeper than 0.1 eV were 0.4 eV from measured ones on average, and anion vacancies' 0.6 eV; formation energies were 0.5 eV off for Schottky and Frenkel pairs, nearly all in halides, and a like calculation of neutral oxygen vacancies was 0.8 eV off."}, "notes": ["Charges from +2 to −2 were calculated, in a supercell of 54 atoms whose images lie 10.3 Å apart. There, at one mean-value k-point, away from Γ, VASP relaxed 14 defect structures with PBEsol, and then, with r²SCAN, the best at each charge that the defect held. A relaxation stops, often at its first step in the second functional, once it is predicted to gain under 4 meV more in the first or 8 meV in the second, and that gain is counted. One that runs out of steps may have up to 50 meV left. The size correction (after Kumagai and Oba) uses a static permittivity of 11.8 to 12.6 by axis.", "An electron that might trap itself beside it wasn't sought. Only the nearest neighbours are listed, so longer bonds may be left out.", "The remaining notes are on the crystal's structure and ground state.", "The gap of an oxide of Zn, Cd, In or tetravalent Sn in r²SCAN is often half the real one."], "caution": "Some of these results are doubtful; see the notes after them.", "values": {"host_band_gap_eV": 1.31, "stable_charges": [0], "transition_levels": [], "formation_energy_with_fermi_level_at_valence_band_top_eV": {"0": 1.06}, "formation_energy_with_fermi_level_in_mid_gap_eV": 1.06, "growth_for_these_energies": {"chemical_potentials_from_elements_at_0_K_eV": {"Cd": -1.61, "Hg": 0.0}, "in_equilibrium_with": ["the phases into which the crystal would decompose, in its place", "elemental Hg", "solid CdO from the Materials Project", "solid HgCdO₂ from the Materials Project"]}}, "structure": {"cell": {"a": 3.42, "c": 26.827}, "sites": [["Hg", "3a", 0, 0, 0], ["Cd", "6c", 0, 0, 0.2161], ["O", "3b", 0, 0, 0.5], ["O", "6c", 0, 0, 0.0736]], "relaxed_in": "r²SCAN", "starting_structure": "a calculated one from the Alexandria database"}, "ground_state": {"method": "r²SCAN", "program": "our DFT code", "energy_above_hull_meV_per_atom": 7, "magnetic_order": "none"}, "notes_on_the_results": {"notes": ["Aligned by the mean electrostatic potential, HSE06's valence-band top lies 0.66 eV below r²SCAN's, and its conduction-band bottom 0.26 eV above r²SCAN's, whose gap is 0.39 eV with the supercell's settings. These values leave out spin–orbit coupling, which widens the ground state's gap by 0.03 eV. Unless it is said below, a deep level stays put while those edges move, so its depth changes by that edge's shift.", "The defect is neutral at every Fermi level, with no level in the gap.", "At a charge of 0, it has 2 O at 1.98 Å, where Hg had 2 O at 1.98 Å.", "By these energies the crystal can't form from O₂ at 1000 K and 1 bar (−1.10 eV for O), so, of the growths that its competing phases allow, the one that needs the least of that gas is taken, whether or not it is the best. These energies put the crystal 7 meV per atom above its competing phases of other formulas, which is within the functional's error, so it is taken as level with them, which narrows the chemical potentials' range or fixes them.", "With the Fermi level at the valence-band top, the formation energy is 2.36 eV at a charge of +2. By these runs that charge is never stable, and in a larger cell the defect may not keep it."]}, "run_times": {"this_property": ["Our DFT code, r²SCAN single point (6 atoms, 98 k-points): 15 s on 4 vCPUs (Intel Xeon).", "Our DFT code, HSE06 single point with band energies, 2 runs (6 atoms, 169 k-points): 24 s (bands at 1 k-point) and 40 s (bands at 3 k-points) on 16 vCPUs (AMD EPYC).", "Our DFT code, r²SCAN single point with band energies (6 atoms, 432 k-points, bands at 4 k-points): 6 s on 4 vCPUs (AMD EPYC).", "Our DFT code, r²SCAN DFPT Γ-point phonons, permittivity and Born charges with their ground state (6 atoms, 512 k-points, 1,352-point k-mesh for the density and further k-points of its own for the field's response): 15 min on 4 vCPUs (Intel Xeon Platinum 8488C).", "pydefect, finite-size charge corrections, 13 runs: 2 to 3 s each on 4 vCPUs, summing to 27 s.", "Its runs, timed or not, include those on the perfect crystal, and any on an element, but not those behind its hull of competing phases."]}}